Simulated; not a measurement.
{"formula": "Ba5MgAu2", "space_group": "I4/mcm", "property": "Mössbauer parameters", "of": {"nucleus": "197Au"}, "method": {"name": "r²SCAN", "program": "dft", "known_error": "Those of linear gold(I) were 11 to 38% too small, and those of square-planar gold(III) up to 1.9 mm/s off, most of all where the measured one is near zero. These runs use the DFT code's usual PAW data, as the ground state did."}, "notes": ["The hyperfine field rests on the calculated magnetic order, leaves out its orbital and dipolar parts, which can be as large, and isn't given as a value. It has hardly been tested at this nucleus, and may be several times off.", "Spin–orbit coupling is left out, which can move the gradients at and beside Au. In our tests it moved some heavy elements' by next to nothing, and Bi's in Bi₂Se₃ by over half.", "The gradients are those of the magnetic state, whose order, uneven filling of the orbitals or slight distortion can give a site a gradient or an asymmetry that the structure's symmetry forbids.", "The line was fitted to shifts from −1.47 to +2.45 mm/s, so one outside that range may be further off.", "The remaining notes are on the crystal's structure and ground state.", "r²SCAN can give a metal moments that are too large, or that the real one lacks, and can choose the wrong order."], "structure": {"cell": {"a": 9.114, "c": 16.385}, "sites": [["Ba", "4c", 0, 0, 0], ["Ba", "16l", 0.1612, 0.6612, 0.1332], ["Mg", "4a", 0, 0, 0.25], ["Au", "8h", 0.364, 0.864, 0]], "relaxed_in": "r²SCAN", "starting_structure": "a calculated one from the Alexandria database"}, "values": {"sites": {"Au": {"isomer_shift_mm_per_s": null, "quadrupole_splitting_mm_per_s": 0.71, "Vzz_1e21_V_per_m2": 6.63, "asymmetry": 0.17, "Vzz_axis": "along c", "contact_hyperfine_field_T": null}}}, "ground_state": {"method": "r²SCAN", "program": "dft", "energy_above_hull_meV_per_atom": 20, "magnetic_order": "ferromagnetic", "kind_of_order_is_decided_in_this_method": false}, "notes_on_the_results": {"notes": ["The parameters are for atoms at rest. Velocities are for the γ ray of 77.3 keV. The splitting has the sign of eQVzz, for the ground level's tabulated quadrupole moment Q of +547 mb (Stone, IAEA, INDC(NDS)-0833, 2021).", "At Au the isomer shift comes out as +7.12 mm/s.", "At Au the calculation gives a contact hyperfine field of −3.9 T, counted as positive along the crystal's net spin moment.", "The isomer shift is against a source in Pt, from the density at the nucleus by a straight line that is fitted to the measured shifts of 12 sites. It misses those by nearly a fifth of their range, so the shift isn't given as a value."]}, "run_times": {"this_property": ["r²SCAN single point with electric field gradients (16 atoms, 288 k-points, spin-polarised): 2.2 min on 16 vCPUs (Intel Xeon).", "r²SCAN single point with electric field gradients on a coarser k-mesh as a check (16 atoms, 147 k-points, spin-polarised): 4.5 min on 4 vCPUs (Intel Xeon).", "Together these used 53 vCPU-minutes."]}}